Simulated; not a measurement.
{"series": "Capture at the (+3/+2) level of interstitial Si, in several hosts", "what_changes": "the host", "about": "These values are gathered from the members' own records, and the series may have further members that aren't given here. A pair of members is compared in the methods that have both. The methods disagree on it if two put it in opposite orders, each by more than any stated margin, and it's otherwise too close to tell if one is within that margin. Signs are counted likewise. A percentage is null where the mean size is within the margin. Agreement between methods doesn't show that they're right.", "quantities": [{"quantity": "the level above the valence band, in eV", "methods_and_checks": ["DFT, in supercells of 120 to 224 sites, with the screened hybrid HSE06, r²SCAN with 1/ε∞ of exact exchange (DD-r²SCAN), the middle-range hybrid HISS and plain r²SCAN. Each has its own band edges and its own curves, along the line between the two charges' minima. A small v is a vacancy. HSE06's levels passed their lab check, missing 55 measured ones, mostly in Si, Ge and GaN, by 0.13 eV on average (10% of the gap), while HISS's and r²SCAN's failed it. HSE06's differences within a host missed by 0.14 eV, nearly their own mean size, its only three in oxides were about 0.4 eV too shallow, and no gate oxide or silicon nitride was checked."], "members": [{"member": "Si_i in 3C-SiC", "note": "Its own record has further notes.", "HSE06": 1.72, "DD-r²SCAN": 1.95, "HISS": 2.22, "r²SCAN": 1.26}, {"member": "Si_i in 4H-SiC", "note": "+3 is never the stable charge.", "HSE06": 0.87, "DD-r²SCAN": 1.05, "HISS": 1.2, "r²SCAN": 0.52}, {"member": "Si_i in α-quartz SiO₂", "note": "+3 is never the stable charge. Its own record has further notes.", "HSE06": 1.54, "DD-r²SCAN": 3.15, "HISS": 2.12, "r²SCAN": 0.83}], "agreement": {"margin": 0.03, "all methods": {"on_each_member's_sign": {"agree": 3, "disagree": 0}, "on_each_pair's_order": {"agree": 2, "disagree": 1}}, "DD-r²SCAN against HSE06": {"on_each_member's_sign": {"agree": 3, "disagree": 0}, "on_each_pair's_order": {"agree": 2, "disagree": 1}, "mean_difference": 0.673, "mean_absolute_difference_as_percent_of_the_mean_size": 48.9, "mean_absolute_difference_in_changes_between_members_as_percent_of_their_mean_size": 168.2}, "HISS against HSE06": {"on_each_member's_sign": {"agree": 3, "disagree": 0}, "on_each_pair's_order": {"agree": 3, "disagree": 0}, "mean_difference": 0.47, "mean_absolute_difference_as_percent_of_the_mean_size": 34.1, "mean_absolute_difference_in_changes_between_members_as_percent_of_their_mean_size": 29.4}, "r²SCAN against HSE06": {"on_each_member's_sign": {"agree": 3, "disagree": 0}, "on_each_pair's_order": {"agree": 3, "disagree": 0}, "mean_difference": -0.507, "mean_absolute_difference_as_percent_of_the_mean_size": 36.8, "mean_absolute_difference_in_changes_between_members_as_percent_of_their_mean_size": 42.4}}}, {"quantity": "the mean of the two charges' relaxation energies, in eV", "methods_and_checks": ["DFT, in supercells of 120 to 224 sites, with the screened hybrid HSE06, r²SCAN with 1/ε∞ of exact exchange (DD-r²SCAN), the middle-range hybrid HISS and plain r²SCAN. Each has its own band edges and its own curves, along the line between the two charges' minima. A small v is a vacancy. These missed their lab check: 20 in HSE06, mostly in GaN, were too large by 0.17 eV on average (53% of their mean), as an offset and not a factor, though changes within a host were good to 28%."], "members": [{"member": "Si_i in 3C-SiC", "note": "Its own record has further notes.", "HSE06": 0.13, "r²SCAN": 0.12}, {"member": "Si_i in 4H-SiC", "note": "+3 is never the stable charge.", "DD-r²SCAN": 0.38, "HISS": 0.4, "r²SCAN": 0.34}, {"member": "Si_i in α-quartz SiO₂", "note": "+3 is never the stable charge. Its own record has further notes.", "HSE06": 1.81, "DD-r²SCAN": 1.95, "HISS": 1.93, "r²SCAN": 1.76}]}, {"quantity": "the classical barrier to capturing a hole, in eV, where the level is in the gap and the curves give one under 2.5", "methods_and_checks": ["DFT, in supercells of 120 to 224 sites, with the screened hybrid HSE06, r²SCAN with 1/ε∞ of exact exchange (DD-r²SCAN), the middle-range hybrid HISS and plain r²SCAN. Each has its own band edges and its own curves, along the line between the two charges' minima. A small v is a vacancy. These missed their lab check: half of 16 in HSE06 were 0.12 to 2.3 eV where the measured activation energy is under 0.09, so a high one doesn't show that the real capture is slow."], "members": [{"member": "Si_i in 3C-SiC", "note": "Its own record has further notes. HSE06's is over 2.5. r²SCAN's rests on an extended curve."}, {"member": "Si_i in 4H-SiC", "note": "+3 is never the stable charge.", "r²SCAN": 0.02}, {"member": "Si_i in α-quartz SiO₂", "note": "+3 is never the stable charge. Its own record has further notes.", "HSE06": 0.02, "HISS": 0.0}]}]}